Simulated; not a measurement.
{"formula": "YTaO4", "space_group": "C2/c", "property": "dielectric response", "method": {"name": "r²SCAN perturbation theory, at 0 K", "program": "dft", "known_error": "In our tests against measurements, in r²SCAN, electronic permittivities under 5, in transition metals' compounds, were typically 10% off (4 crystals), and static ones under 20 were 4% off (85, mostly measured at room temperature)."}, "notes": ["The indices and the reflectance, at normal incidence, hold well below the gap and above the vibrations, and the polarisability is by Clausius and Mossotti's relation. A single permittivity is a mean over directions, and the single index and the reflectance follow from the mean electronic permittivity. The principal indices are listed lowest first, and the birefringence is their spread.", "Tensors have x along a and y in the plane of a and b, and a Born tensor is that of the atom at its site's listed position, with a row for each direction of the field. An element's sites are numbered in the structure's order.", "The listed frequencies are harmonic, at Γ and transverse, with each degenerate set given once. Stability away from Γ wasn't calculated.", "The values leave out spin–orbit coupling.", "The remaining notes are on the crystal's structure and ground state.", "In a wide-gap oxide of Ti, V, Nb, Ta, Mo or W, the gap in r²SCAN is typically 0 to 15% below the measured edge of absorption, by our tests."], "structure": {"cell": {"a": 6.991, "b": 10.968, "c": 5.06, "beta": 130.66}, "sites": [["Y", "4e", 0, 0.1315, 0.25], ["Ta", "4e", 0, 0.6019, 0.25], ["O", "8f", 0.1575, 0.2903, 0.6608], ["O", "8f", 0.2426, 0.4685, 0.2117]], "relaxed_in": "r²SCAN", "starting_structure": "a calculated one from the Materials Project"}, "values": {"static_permittivity": 18.7, "electronic_permittivity": 4.29, "ionic_permittivity": 14.4, "refractive_index": 2.07, "principal_refractive_indices": [2.027, 2.038, 2.146], "birefringence": 0.119, "reflectance_below_the_gap": 0.122, "electronic_polarisability_Å3_per_formula_unit": 9.19, "static_permittivity_tensor": [[24.9, 0, -6.9], [0, 13.1, 0], [-6.9, 0, 18.0]], "electronic_permittivity_tensor": [[4.43, 0, -0.24], [0, 4.15, 0], [-0.24, 0, 4.28]], "born_charges_e": [{"site": "Y", "mean": 4.15, "tensor": [[4.41, 0, 0.04], [0, 3.84, 0], [0.38, 0, 4.21]]}, {"site": "Ta", "mean": 5.51, "tensor": [[5.77, 0, -0.84], [0, 5.37, 0], [-1.25, 0, 5.39]]}, {"site": "O1", "mean": -2.41, "tensor": [[-3.19, 0.94, 0.34], [0.93, -2.52, -0.54], [0.39, -0.45, -1.53]]}, {"site": "O2", "mean": -2.42, "tensor": [[-1.9, 0.23, 0.07], [0.15, -2.08, -0.5], [0.05, -0.59, -3.27]]}], "infrared_active_frequencies_cm-1": [159, 162, 177, 202, 216, 261, 288, 343, 392, 437, 543, 547, 638, 659, 801], "permittivity_that_each_adds": [0.11, 5.14, 1.11, 1.62, 0.74, 1.6, 0.35, 0.88, 0.38, 0.55, 0.04, 0.95, 0.32, 0.57, 0.04], "other_optical_frequencies_cm-1": [114, 122, 155, 196, 214, 219, 236, 323, 330, 345, 373, 422, 447, 479, 663, 670, 703, 820], "highest_polar_longitudinal_frequency_cm-1": 834}, "measured": ["The measured highest Raman-active phonon that isn't an LO mode is 825 cm⁻¹, at room temperature, by Raman spectroscopy (Feng et al., Physical Review B, 2014).", "A measured frequency includes anharmonicity, which a harmonic one leaves out, and a mode that the measurement doesn't see can lie higher."], "ground_state": {"method": "r²SCAN", "program": "dft", "energy_above_hull_meV_per_atom": 0, "magnetic_order": "none"}, "notes_on_the_results": {"notes": ["Of the 14.4 that the ions add to the mean permittivity, 5.14 comes from the vibration at 162 cm⁻¹ (kinetic energy 79% O and 19% Ta), 1.62 from that at 202 cm⁻¹ (68% Y, 16% Ta and 16% O) and 1.60 from that at 261 cm⁻¹ (88% O). The lowest vibration that adds 0.1 or more is at 159 cm⁻¹ (61% Y and 33% Ta), and adds 0.11. The polar vibrations' mean frequency, weighted by what each adds and taken over inverse squares, is 207 cm⁻¹.", "The lowest optical vibration's kinetic energy is 71% Ta, 16% Y and 13% O, and the highest one's 97% O.", "The structure's symmetry forbids piezoelectricity."]}, "run_times": {"this_property": ["r²SCAN DFPT Γ-point phonons, permittivity and Born charges with their ground state (12 atoms, 75 k-points, 144-point k-mesh for the field's response in a reduced basis): 4.8 min on 16 vCPUs (Intel Xeon)."]}}